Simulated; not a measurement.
{"formula": "Sr2VO4", "space_group": "Pna2_1", "property": "Bader charges", "method": {"name": "r²SCAN+U (U = 1 eV on V), with Bader's analysis of the density", "program": "our DFT code", "known_error": "In our tests on over 100 crystals, our DFT code's and VASP's mean charges of an element differed by 0.01 e in the median, and by about 0.3 e at most, in perchlorates, where our DFT code's match a calculation with all the electrons."}, "notes": ["Sites are numbered by element in the order of the structure's list, and are given only where an element's atoms differ by 0.05 e or more.", "A Bader charge is not an oxidation state: in a salt it's usually smaller, and in an alloy it also counts how the atoms share the space.", "Our own script averages the atoms' charges, and gives any maximum of the density on a bond between two like atoms of a non-metal or metalloid to those atoms.", "The remaining notes are on the crystal's structure and ground state.", "r²SCAN+U can choose the wrong magnetic order, or give one to a crystal that really has none.", "A U can give moments to a compound with one d electron that really has none, as it does the metal SrVO₃, and VO₂, whose ions really pair."], "caution": "The crystal's structure or ground state is in some doubt; see the notes after the results.", "values": {"mean_charges_e": {"Sr": 1.61, "V": 2.06, "O": -1.32}, "charges_of_unlike_sites_e": {"O1": -1.33, "O2": -1.29, "O3": -1.33, "O4": -1.31, "O5": -1.29, "O6": -1.36, "O7": -1.34, "O8": -1.31}, "mean_basin_volumes_Å3": {"Sr": 16.7, "V": 8.1, "O": 15.4}}, "structure": {"cell": {"a": 14.03, "b": 5.805, "c": 10.136}, "sites": [["Sr", "4a", 0.0493, 0.2311, 0], ["Sr", "4a", 0.1205, 0.1903, 0.3569], ["Sr", "4a", 0.1301, 0.7292, 0.778], ["Sr", "4a", 0.2049, 0.6919, 0.1333], ["V", "4a", 0.0283, 0.2754, 0.6471], ["V", "4a", 0.2227, 0.6974, 0.4886], ["O", "4a", 0.0273, 0.4695, 0.2174], ["O", "4a", 0.012, 0.0647, 0.7693], ["O", "4a", 0.046, 0.7837, 0.0047], ["O", "4a", 0.1384, 0.3854, 0.5845], ["O", "4a", 0.1222, 0.8641, 0.5362], ["O", "4a", 0.2089, 0.4501, 0.9251], ["O", "4a", 0.1992, 1.14, 0.1315], ["O", "4a", 0.2426, 0.5074, 0.3535]], "relaxed_in": "r²SCAN+U (U = 1 eV on V)", "starting_structure": "a calculated one from the Materials Project"}, "ground_state": {"method": "r²SCAN+U", "program": "our DFT code", "energy_above_hull_meV_per_atom": 8, "magnetic_order": "antiferromagnetic"}, "notes_on_the_results": {"notes": ["The remaining notes are on the crystal's structure and ground state.", "The crystal's relaxation moved far from the starting structure.", "Another structure of this formula, a measured one (COD 1008477) in space group I4/mmm, lies 8 meV per atom below the crystal."]}, "run_times": {"this_property": ["Our DFT code, r²SCAN+U single point with Bader charges (56 atoms, 48 k-points, spin-polarised): 5.1 min on 16 vCPUs (AMD EPYC)."]}}